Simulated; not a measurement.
{"formula": "Ta6NbRu5", "space_group": "Immm", "property": "Mössbauer parameters", "of": {"nucleus": "99Ru"}, "method": {"name": "r²SCAN", "program": "dft", "known_error": "In our tests its isomer shifts missed 11 measured ones by 0.06 mm/s on average, of a range of 1.9."}, "notes": ["The parameters are for atoms at rest. Velocities are for the γ ray of 89.4 keV. The coupling is eQVzz, for the excited level's tabulated quadrupole moment Q of +231 mb (Stone, IAEA, INDC(NDS)-0833, 2021). A site's number counts its element's sites in the structure's order.", "The isomer shift is against Ru metal, from the density at the nucleus by a straight line that is fitted to the measured shifts of 11 sites. Four of those are complex ions, which we calculated in salts of our own choice. We haven't compared this nucleus's calculated couplings with measured ones.", "Spin–orbit coupling is left out, which can move the gradients at and beside Ta. In our tests it moved some heavy elements' by next to nothing, and Bi's in Bi₂Se₃ by over half."], "structure": {"cell": {"a": 4.44, "b": 6.455, "c": 13.372}, "sites": [["Ta", "4g", 0, 0.2489, 0], ["Ta", "8l", 0, 0.2521, 0.3338], ["Nb", "2b", 0, 0.5, 0.5], ["Ru", "2c", 0.5, 0.5, 0], ["Ru", "4i", 0, 0, 0.1733], ["Ru", "4j", 0.5, 0, 0.3357]], "relaxed_in": "r²SCAN", "starting_structure": "a calculated one from the Alexandria database"}, "values": {"sites": {"Ru1": {"isomer_shift_mm_per_s": -0.01, "quadrupole_coupling_mm_per_s": -0.57, "Vzz_1e21_V_per_m2": -7.32, "asymmetry": 0.15, "Vzz_axis": "along b"}, "Ru2": {"isomer_shift_mm_per_s": 0.01, "quadrupole_coupling_mm_per_s": 0.38, "Vzz_1e21_V_per_m2": 4.96, "asymmetry": 0.08, "Vzz_axis": "along b"}, "Ru3": {"isomer_shift_mm_per_s": -0.03, "quadrupole_coupling_mm_per_s": 0.15, "Vzz_1e21_V_per_m2": 1.97, "asymmetry": 0.14, "Vzz_axis": "along b"}}, "mean_isomer_shift_mm_per_s": -0.01}, "ground_state": {"method": "r²SCAN", "program": "dft", "energy_above_hull_meV_per_atom": 25, "magnetic_order": "none"}, "notes_on_the_results": {"notes": ["By Löwdin's projections, Ru1's d orbitals hold 7.29 electrons, and dxy + dx²−y² − (dxz + dyz)/2 − dz² is −0.03, with z along the axis of Vzz; Ru2's d orbitals hold 7.31 electrons, and dxy + dx²−y² − (dxz + dyz)/2 − dz² is −0.03, with z along the axis of Vzz; Ru3's d orbitals hold 7.35 electrons, and dxy + dx²−y² − (dxz + dyz)/2 − dz² is −0.04, with z along the axis of Vzz. These counts move charge from anions to cations, so they compare only between sites with like neighbours, and to about 0.03 electron. A positive imbalance makes Vzz more positive, but uneven p orbitals, which aren't counted, often outweigh it."]}, "run_times": {"this_property": ["r²SCAN single point with electric field gradients, 2 runs (12 atoms): 11 s (480 k-points) and 17 s (960 k-points) on 16 vCPUs (AMD EPYC).", "r²SCAN single point (12 atoms, 480 k-points): 15 s on 16 vCPUs (AMD EPYC).", "Together these used 11 vCPU-minutes."]}}